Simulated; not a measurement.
{"material": "amorphous Al₆₃Ta₃₇ oxide", "family": "optical oxide films and glasses", "design": {"base": "Al", "second": "Ta", "second_percent": 37, "third": null, "third_percent": 0, "fourth": null, "fourth_percent": 0}, "nominal_atomic_percent": {"Al": 21.95, "O": 65.16, "Ta": 12.89}, "method": "One cell of this glass, which learned potentials quenched from the melt and DFT then relaxed. One cell's values scatter about the glass's. Springs kept the hot anions from pairing. So fast a quench leaves more disorder than a real glass has, and the composition may really crystallise or unmix. VASP then calculated the cells in r²SCAN+rVV10 at one k-point, without spin. A cell counts as relaxed if no force is over 0.15 eV/Å. A learned potential proposes how the ions follow a strain or a field, and directions in which it slides are pinned. That can leave one cell's modulus a fifth too high. The moduli are Voigt's averages, an upper bound. Neighbours are counted within 1.32 times the cation's usual distance to its three nearest anions, and their means are over the cations. The mean bond length averages each kind of bond's median. The formation energy is from the elements' crystals and molecules, whose runs had their own cutoff and k-meshes, with no correction. The electrons' responses are plain r²SCAN's. The spectrum is of independent electrons on a finer mesh, with the empty bands raised by HSE06's shift. Tauc's line is fitted where α is 30,000 to 200,000 per cm, and no gap is given where it ends well below the cells' lowest transitions. The index is at 633 nm, from ε∞ in a finite field, with that spectrum's dispersion.", "check_against_measurements": {"summary": "Against measurements on dense films and bulk glasses of oxides and oxynitrides, this method's mean error, and its root-mean-square error in a change, were: density 1% low and 5% (45 cases); Young's modulus 18% low and 21% (29 cases); index 1% high and 3% (34 cases); dielectric constant κ 3% low and 37% (76 cases); Tauc gap 13% low and 23% (31 cases, and 1 with no value). Over amorphous materials of all sorts, they were 1% high and 2% for 50 bond lengths, and 1% high and 13% for 53 coordination numbers. No formation energy or thermal conductivity was compared.", "properties": {"density": {"bar": "met", "least_change_taken_as_resolved": "12%"}, "Young's modulus": {"bar": "missed, with an error in a change of 21% (23% among films), against a bar of 11% and 64% for predicting no change", "least_change_taken_as_resolved": "26%"}, "refractive index": {"bar": "missed, with an error in a change of 4.1% among films, against a bar of 3.5% and 19% for predicting no change", "least_change_taken_as_resolved": "7%"}, "dielectric constant κ": {"bar": "missed, with an error in a change of 37% (45% among films), against a bar of 15% and 90% for predicting no change", "least_change_taken_as_resolved": "57%"}, "Tauc gap": {"bar": "missed, with an error in a change of 23%, against a bar of 9% and 39% for predicting no change", "least_change_taken_as_resolved": "26%"}, "mean bond length": {"bar": "missed, with an error in a change of 2.7% among films, against a bar of 2% and 22% for predicting no change", "least_change_taken_as_resolved": "4%"}, "mean coordination number": {"bar": "missed, with an error in a change of 13% (15% among films), against a bar of 10% and 69% for predicting no change", "least_change_taken_as_resolved": "17%"}}}, "atoms_in_the_cell": {"Al": 21, "O": 64, "Ta": 13}, "density_g_per_cm3": 5.44, "youngs_modulus_gpa": 124.241, "mean_coordination": 4.971, "mean_bond_length_angstrom": 1.882, "formation_energy_ev_per_atom": -3.137, "static_dielectric_constant": 10.529, "refractive_index": 1.866, "tauc_gap_ev": 4.905, "bulk_modulus_gpa": 95.73, "shear_modulus_gpa": 48.392, "electronic_dielectric_constant": 3.383, "hse06_gap_between_levels_at_gamma_ev": 5.035, "failures": [], "structure_from_the_learned_potential": {"cubic_cell_side_angstrom": 10.678, "positions_angstrom": {"Al": [[2.251, 2.383, 8.872], [4.371, 9.348, 4.928], [0.36, 1.5, 3.481], [4.244, 3.955, 10.506], [4.644, 5.375, 3.08], [4.177, 1.988, 5.96], [1.151, 8.56, 8.28], [0.237, 6.365, 7.004], [10.586, 1.119, 7.03], [1.583, 6.419, 2.833], [6.305, 3.499, 5.134], [8.771, 2.325, 1.341], [2.867, 10.666, 7.236], [2.815, 1.633, 1.279], [5.912, 3.092, 8.378], [2.078, 3.629, 3.877], [1.54, 5.253, 9.381], [8.634, 10.598, 4.984], [4.434, 8.978, 9.309], [2.52, 4.543, 6.56], [4.647, 5.981, 8.06]], "O": [[2.841, 5.222, 3.465], [6.36, 10.293, 1.428], [0.992, 5.167, 5.941], [10.111, 1.406, 1.989], [8.191, 7.342, 5.716], [1.217, 10.543, 6.562], [7.437, 9.996, 6.171], [9.59, 5.233, 7.435], [4.025, 0.148, 5.875], [9.628, 9.21, 4.482], [9.112, 0.564, 7.819], [7.407, 8.18, 3.349], [8.061, 3.397, 5.297], [4.814, 4.447, 8.878], [5.775, 9.188, 8.104], [5.4, 8.13, 5.595], [7.478, 10.481, 9.996], [2.076, 2.306, 2.733], [8.382, 4.877, 10.177], [7.624, 3.386, 8.186], [7.066, 1.891, 1.547], [0.146, 4.523, 10.088], [4.175, 7.159, 9.333], [0.431, 8.101, 6.635], [5.754, 4.783, 4.175], [9.409, 2.122, 10.281], [1.623, 0.487, 0.658], [4.676, 4.967, 1.29], [5.315, 2.07, 4.376], [2.83, 9.268, 8.319], [9.544, 9.892, 0.724], [2.758, 8.661, 4.862], [0.35, 3.201, 4.281], [4.458, 10.678, 9.938], [6.29, 6.364, 7.619], [0.561, 7.515, 3.819], [9.812, 7.072, 10.469], [6.195, 1.258, 8.424], [9.96, 1.058, 5.242], [2.385, 7.336, 1.552], [9.521, 5.6, 4.648], [0.655, 5.263, 1.953], [4.534, 1.367, 1.577], [0.86, 1.29, 8.823], [5.437, 3.069, 6.631], [2.907, 3.192, 5.414], [2.928, 2.688, 10.494], [4.901, 7.054, 2.49], [3.281, 1.652, 7.646], [4.707, 8.506, 0.48], [5.613, 2.763, 10.235], [9.066, 6.685, 2.24], [2.887, 5.317, 10.443], [8.926, 3.952, 1.879], [10.296, 2.893, 7.179], [3.579, 5.842, 6.751], [1.151, 6.742, 8.53], [2.024, 4.0, 8.202], [8.216, 8.592, 8.378], [7.603, 0.606, 3.79], [5.138, 9.875, 3.435], [0.077, 9.483, 9.352], [7.322, 7.963, 0.599], [1.195, 10.635, 3.774]], "Ta": [[9.103, 7.357, 3.998], [5.909, 0.906, 10.583], [10.668, 0.501, 10.519], [6.778, 7.914, 6.793], [0.997, 9.208, 4.911], [9.219, 3.858, 8.902], [6.156, 8.512, 2.019], [9.709, 5.379, 1.003], [8.813, 8.57, 10.231], [6.003, 0.952, 2.956], [7.422, 10.548, 8.05], [9.793, 3.983, 5.598], [3.871, 6.769, 0.656]]}}, "structure_relaxed_by_dft": {"cubic_cell_side_angstrom": 10.637, "positions_angstrom": {"Al": [[2.23, 2.386, 8.836], [4.372, 9.305, 4.916], [0.384, 1.502, 3.456], [4.219, 3.943, 10.476], [4.646, 5.36, 3.074], [4.144, 1.99, 5.932], [1.134, 8.525, 8.252], [0.184, 6.362, 6.968], [10.557, 1.121, 7.021], [1.579, 6.404, 2.81], [6.274, 3.487, 5.126], [8.73, 2.315, 1.334], [2.871, 10.628, 7.225], [2.806, 1.608, 1.265], [5.868, 3.081, 8.353], [2.069, 3.631, 3.83], [1.524, 5.235, 9.34], [8.615, 10.566, 4.958], [4.411, 8.939, 9.275], [2.493, 4.552, 6.514], [4.618, 5.958, 8.016]], "O": [[2.845, 5.222, 3.449], [6.35, 10.257, 1.416], [0.955, 5.163, 5.923], [10.09, 1.397, 1.953], [8.232, 7.321, 5.743], [1.225, 10.516, 6.551], [7.418, 9.958, 6.134], [9.514, 5.219, 7.396], [4.034, 0.144, 5.871], [9.612, 9.186, 4.471], [9.084, 0.568, 7.806], [7.386, 8.132, 3.354], [8.013, 3.343, 5.308], [4.776, 4.434, 8.844], [5.742, 9.148, 8.069], [5.412, 8.095, 5.576], [7.428, 10.408, 9.944], [2.075, 2.29, 2.71], [8.337, 4.863, 10.144], [7.574, 3.366, 8.152], [7.028, 1.89, 1.532], [0.144, 4.471, 10.04], [4.143, 7.13, 9.284], [0.409, 8.098, 6.621], [5.758, 4.788, 4.176], [9.341, 2.104, 10.24], [1.64, 0.444, 0.648], [4.672, 4.944, 1.288], [5.284, 2.066, 4.368], [2.809, 9.222, 8.295], [9.485, 9.847, 0.739], [2.77, 8.606, 4.888], [0.359, 3.184, 4.252], [4.407, 0.0, 9.893], [6.278, 6.311, 7.612], [0.57, 7.473, 3.827], [9.794, 7.018, 10.394], [6.144, 1.252, 8.383], [9.927, 1.074, 5.243], [2.356, 7.339, 1.523], [9.445, 5.548, 4.595], [0.682, 5.22, 1.934], [4.519, 1.354, 1.567], [0.848, 1.288, 8.801], [5.395, 3.07, 6.614], [2.879, 3.192, 5.384], [2.913, 2.672, 10.45], [4.875, 7.03, 2.478], [3.27, 1.658, 7.622], [4.719, 8.474, 0.463], [5.586, 2.756, 10.197], [9.081, 6.698, 2.202], [2.869, 5.295, 10.404], [8.878, 3.934, 1.886], [10.274, 2.892, 7.172], [3.561, 5.843, 6.702], [1.123, 6.718, 8.492], [2.021, 3.998, 8.156], [8.176, 8.547, 8.327], [7.594, 0.599, 3.757], [5.124, 9.833, 3.416], [0.049, 9.443, 9.315], [7.298, 7.906, 0.59], [1.214, 10.607, 3.774]], "Ta": [[9.081, 7.333, 3.98], [5.875, 0.894, 10.533], [10.622, 0.5, 10.507], [6.781, 7.866, 6.789], [1.009, 9.176, 4.907], [9.176, 3.838, 8.857], [6.139, 8.477, 2.01], [9.676, 5.351, 0.997], [8.793, 8.525, 10.185], [5.984, 0.955, 2.944], [7.386, 10.515, 8.001], [9.748, 3.952, 5.566], [3.852, 6.742, 0.655]]}}, "run_times": ["melt and quench on the learned potential PET-MAD-S 1.6 (with VASP's single points, to correct its pressure), 6 runs (98 to 103 atoms): 6,214 to 7,373 s each on 4 vCPUs (AMD EPYC).", "r²SCAN+rVV10 relaxation in VASP, 6 runs (98 to 103 atoms): 362 to 967 s each on 16 vCPUs (AMD EPYC, Intel Xeon).", "r²SCAN response to a field in VASP, 4 runs (98 to 103 atoms): 915 to 1,915 s each on 16 vCPUs (AMD EPYC, Intel Xeon).", "r²SCAN+rVV10 force constants in VASP, 4 runs (98 to 103 atoms): 480 to 838 s each on 16 vCPUs (AMD EPYC).", "r²SCAN+rVV10 elastic constants in VASP, 6 runs (98 to 103 atoms): 790 to 1,431 s each on 16 vCPUs (AMD EPYC, Intel Xeon).", "HSE06 levels in VASP, 4 runs (98 to 103 atoms): 125 to 247 s each on 16 vCPUs (AMD EPYC).", "r²SCAN optical spectrum in VASP, 4 runs (98 to 103 atoms): 457 to 801 s each on 16 vCPUs (AMD EPYC, Intel Xeon)."]}